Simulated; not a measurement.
{"formula": "LaTeO4F", "space_group": "C2/m", "property": "orbital make-up of the electronic states", "method": {"name": "r²SCAN, with Löwdin's projections of the states", "program": "our DFT code", "known_error": "In our tests on 61 crystals, our DFT code and VASP agreed within 0.05 eV on a centre and 1 point on a share nine times in ten, but another choice of orbitals often changes a share by 10 to 60% of itself, and typically moves a centre by 0.1 eV, or by 0.3 for an early metal's d and 0.7 for a metal's p."}, "notes": ["Our DFT code projects the states on free atoms' orbitals, made orthogonal by Löwdin's method, and our own script averages over energy, so counts and shares are approximate.", "A shell's centre is the mean energy of the middle 80% of its filled states, over all its element's atoms, and its marks are the means around their 10% and 90% points. Its count includes its share of the bonds, so a formally empty shell has one too.", "What a shell has below the lowest energy that is counted, as in the 2s bands of N, O and F, is left out, so its count can be short.", "Energies are from the valence-band top, and states are counted down to −12 eV, or −17 for Te 5s. A shell may have gaps between its marks, so its centre is a mean and needn't be a level. Weight in a distant band can pull a mark far out, and the centre too.", "The shares of the highest filled and the lowest empty state are means over any states that are degenerate with them. Those within 0.3 eV can differ, since a flatter band nearby can outweigh that state.", "The rest of the states lies in shells that aren't named, such as most elements' outer s, or in no orbital, as between the atoms. Most metals' empty p shells aren't projected on, so their neighbours' counts and shares take in part of that weight.", "The d shell of La is wide enough to take in part of the neighbours' states, so its weight in the filled states can be too high.", "The f shell of La is empty in the free atom, so its count is mixed in from other states, and its weight in the filled states depends much on the projection.", "r²SCAN puts the empty f levels of La too low, so their share of the lowest empty states can be too high.", "These states are calculated without spin–orbit coupling, which would split Te 5p.", "The remaining notes are on the crystal's structure and ground state.", "The gap in r²SCAN is typically 20 to 30% too narrow, by our tests."], "structure": {"cell": {"a": 9.776, "b": 7.667, "c": 7.226, "beta": 105.98}, "sites": [["La", "4i", 0.2051, 0, 0.1199], ["Te", "4i", 0.3488, 0, 0.7151], ["O", "4i", 0.2364, 0, 0.4717], ["O", "4i", 0.4635, 0, 0.2659], ["O", "8j", 0.1945, 0.3205, 0.1439], ["F", "4i", 0.0234, 0, 0.8318]], "relaxed_in": "r²SCAN", "starting_structure": "a calculated one from the Alexandria database"}, "values": {"filled_shells": {"La 5d": {"electrons_per_atom": 1.0, "centre_eV": -2.29, "lower_mark_eV": -4.6, "upper_mark_eV": -0.9}, "La 4f": {"electrons_per_atom": 0.2, "centre_eV": -1.39, "lower_mark_eV": -3.6, "upper_mark_eV": -0.4}, "Te 5s": {"electrons_per_atom": 0.7, "centre_eV": -7.68, "lower_mark_eV": -8.9, "upper_mark_eV": -7.5}, "Te 5p": {"electrons_per_atom": 1.3, "centre_eV": -3.81, "lower_mark_eV": -4.1, "upper_mark_eV": -2.4}, "O 2p": {"electrons_per_atom": 4.9, "centre_eV": -1.4, "lower_mark_eV": -4.2, "upper_mark_eV": -0.2}, "F 2p": {"electrons_per_atom": 5.5, "centre_eV": -1.54, "lower_mark_eV": -2.2, "upper_mark_eV": -0.7}}, "shares_within_0.3_eV_of_the_valence_band_top_percent": {"O 2p": 95, "F 2p": 2, "the rest": 2}, "shares_within_0.3_eV_of_the_conduction_band_bottom_percent": {"O 2p": 37, "Te 5s": 29, "La 5d": 5, "La 4f": 3, "Te 5p": 1, "the rest": 25}, "shares_of_the_highest_filled_state_percent": {"O 2p": 94, "F 2p": 3, "the rest": 2}, "shares_of_the_lowest_empty_state_percent": {"O 2p": 34, "Te 5s": 25, "La 4f": 1, "Te 5p": 1, "the rest": 39}}, "ground_state": {"method": "r²SCAN", "program": "our DFT code", "energy_above_hull_meV_per_atom": 114, "magnetic_order": "none"}, "run_times": {"this_property": ["Our DFT code, r²SCAN single point with density of states (14 atoms, 100 k-points, 800-point k-mesh for the density of states): 31 s on 16 vCPUs (AMD EPYC)."]}}